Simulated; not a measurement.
{"series": "Ag through openings in monolayer 1T-HfSe₂", "what_changes": "the opening", "about": "These values are gathered from the members' own records, and the series may have further members that aren't given here. A pair of members is compared in the methods that have both. The methods disagree on it if two put it in opposite orders, each by more than any stated margin, and it's otherwise too close to tell if one is within that margin. Signs are counted likewise. A percentage is null where the mean size is within the margin. Agreement between methods doesn't show that they're right.", "quantities": [{"quantity": "the barrier for one neutral atom to pass through, from where it lands on the upper face (0 where it falls into the opening; a low one can hide a deep trap, as it leaves out the energy to get away), in eV", "methods_and_checks": ["Plane-wave PAW DFT in our DFT code, on a neutral, free-standing sheet. r²SCAN+rVV10 (in TaS₂ and NbS₂, rev-vdW-DF2) relaxed the minima and paths, which the learned potential PET-MAD-S 1.6 proposed, and the other functionals are single points at its structures. The barriers are unchecked, as we found no measured one for a metal's passage through a known opening. Against related measurements, mostly on supported sheets or bulk crystals, r²SCAN+rVV10 missed two of our marks. Taking a top under the free atom's energy plus 0.3 eV as passable, it gave 4 of 5 reported outcomes (3 of them inferred with DFT's help), but not the only one that was blocked, Au at bilayer silica. For K on graphene it gave a binding 46% (0.46 eV) stronger, and a height just over 7% lower, than those on graphite, against marks of 25% and 7%. It met our marks on 6 bond lengths in graphene's holes (1.2% off on average; 4 are EXAFS fits of N-doped carbon powders) and on adatoms' sites and magnetism (5 of 6 right, but not Co's site). The search can miss a lower path or minimum. A second one, with other random starts and twice the effort, moved 5 of 58 random cases' barriers by over 0.1 eV: one down by 0.4 eV (53%), and four up by 8 to 14%. Another learned potential led DFT to a barrier over 0.1 eV lower in 2 of 27 (by 4 to 5%), and to such a deeper minimum in 1 of 28 (by 7% of its binding). Cells about twice as large moved 10 barriers by 0.05 eV on average (1.5% of their mean, but 45% of the smallest), and their binding energies by up to 7%, though the cases that depend most on the k-mesh weren't among them. In 4 cases VASP, on the same structures, differed by up to 0.02 eV in the barrier (at most 8%) and up to 0.13 eV in the binding energy (29% of that one)."], "members": [{"member": "no defect", "note": "The finer k-mesh moved r²SCAN+rVV10's barrier from 2.04 to 2.53 eV, so it probably depends on the cell's size too. On that mesh the guest leaves a band partly filled, which at this coverage costs an energy that a lone atom wouldn't pay.", "r²SCAN+rVV10": 2.53, "HSE06+rVV10": 2.68, "rev-vdW-DF2": 2.14, "RPBE": 2.41}, {"member": "one Se vacancy in the upper face", "r²SCAN+rVV10": 2.37, "HSE06+rVV10": 2.49, "rev-vdW-DF2": 2.28, "RPBE": 2.53}, {"member": "two Se vacancies, one in each face and as close as they can be", "note": "In r²SCAN+rVV10 the opening holds the atom 1.8 eV more tightly than the perfect sheet does, so getting away costs more than passing. ", "r²SCAN+rVV10": 1.03, "HSE06+rVV10": 1.07, "rev-vdW-DF2": 1.0, "RPBE": 1.25}], "agreement": {"margin": 0.1, "all methods": {"on_each_member's_sign": {"agree": 3, "disagree": 0}, "on_each_pair's_order": {"agree": 2, "disagree": 1}}, "HSE06+rVV10 against r²SCAN+rVV10": {"on_each_member's_sign": {"agree": 3, "disagree": 0}, "on_each_pair's_order": {"agree": 3, "disagree": 0}, "mean_difference": 0.103, "mean_absolute_difference_as_percent_of_the_mean_size": 5.2, "mean_absolute_difference_in_changes_between_members_as_percent_of_their_mean_size": 7.3}, "rev-vdW-DF2 against r²SCAN+rVV10": {"on_each_member's_sign": {"agree": 3, "disagree": 0}, "on_each_pair's_order": {"agree": 2, "disagree": 1}, "mean_difference": -0.17, "mean_absolute_difference_as_percent_of_the_mean_size": 8.6, "mean_absolute_difference_in_changes_between_members_as_percent_of_their_mean_size": 24.0}, "RPBE against r²SCAN+rVV10": {"on_each_member's_sign": {"agree": 3, "disagree": 0}, "on_each_pair's_order": {"agree": 2, "disagree": 1}, "mean_difference": 0.0867, "mean_absolute_difference_as_percent_of_the_mean_size": 8.4, "mean_absolute_difference_in_changes_between_members_as_percent_of_their_mean_size": 22.7}}}, {"quantity": "the atom's binding energy in the deepest minimum that was found at the opening with the sheet's atoms in their places, from the free atom (positive where it binds), in eV", "methods_and_checks": ["Plane-wave PAW DFT in our DFT code, on a neutral, free-standing sheet. r²SCAN+rVV10 (in TaS₂ and NbS₂, rev-vdW-DF2) relaxed the minima and paths, which the learned potential PET-MAD-S 1.6 proposed, and the other functionals are single points at its structures. The barriers are unchecked, as we found no measured one for a metal's passage through a known opening. Against related measurements, mostly on supported sheets or bulk crystals, r²SCAN+rVV10 missed two of our marks. Taking a top under the free atom's energy plus 0.3 eV as passable, it gave 4 of 5 reported outcomes (3 of them inferred with DFT's help), but not the only one that was blocked, Au at bilayer silica. For K on graphene it gave a binding 46% (0.46 eV) stronger, and a height just over 7% lower, than those on graphite, against marks of 25% and 7%. It met our marks on 6 bond lengths in graphene's holes (1.2% off on average; 4 are EXAFS fits of N-doped carbon powders) and on adatoms' sites and magnetism (5 of 6 right, but not Co's site). The search can miss a lower path or minimum. A second one, with other random starts and twice the effort, moved 5 of 58 random cases' barriers by over 0.1 eV: one down by 0.4 eV (53%), and four up by 8 to 14%. Another learned potential led DFT to a barrier over 0.1 eV lower in 2 of 27 (by 4 to 5%), and to such a deeper minimum in 1 of 28 (by 7% of its binding). Cells about twice as large moved 10 barriers by 0.05 eV on average (1.5% of their mean, but 45% of the smallest), and their binding energies by up to 7%, though the cases that depend most on the k-mesh weren't among them. In 4 cases VASP, on the same structures, differed by up to 0.02 eV in the barrier (at most 8%) and up to 0.13 eV in the binding energy (29% of that one)."], "members": [{"member": "no defect", "note": "The finer k-mesh moved r²SCAN+rVV10's barrier from 2.04 to 2.53 eV, so it probably depends on the cell's size too. On that mesh the guest leaves a band partly filled, which at this coverage costs an energy that a lone atom wouldn't pay.", "r²SCAN+rVV10": 1.5, "HSE06+rVV10": 1.42, "rev-vdW-DF2": 1.32, "RPBE": 0.74}, {"member": "one Se vacancy in the upper face", "r²SCAN+rVV10": 3.28, "HSE06+rVV10": 3.14, "rev-vdW-DF2": 2.9, "RPBE": 2.15}, {"member": "two Se vacancies, one in each face and as close as they can be", "r²SCAN+rVV10": 3.25, "HSE06+rVV10": 3.05, "rev-vdW-DF2": 3.04, "RPBE": 2.27}], "agreement": {"margin": 0.1, "all methods": {"on_each_member's_sign": {"agree": 3, "disagree": 0}, "on_each_pair's_order": {"agree": 2, "disagree": 0, "too_close_to_tell": 1}}, "HSE06+rVV10 against r²SCAN+rVV10": {"on_each_member's_sign": {"agree": 3, "disagree": 0}, "on_each_pair's_order": {"agree": 2, "disagree": 0, "too_close_to_tell": 1}, "mean_difference": -0.14, "mean_absolute_difference_as_percent_of_the_mean_size": 5.2, "mean_absolute_difference_in_changes_between_members_as_percent_of_their_mean_size": 6.7}, "rev-vdW-DF2 against r²SCAN+rVV10": {"on_each_member's_sign": {"agree": 3, "disagree": 0}, "on_each_pair's_order": {"agree": 2, "disagree": 0, "too_close_to_tell": 1}, "mean_difference": -0.257, "mean_absolute_difference_as_percent_of_the_mean_size": 9.6, "mean_absolute_difference_in_changes_between_members_as_percent_of_their_mean_size": 11.2}, "RPBE against r²SCAN+rVV10": {"on_each_member's_sign": {"agree": 3, "disagree": 0}, "on_each_pair's_order": {"agree": 2, "disagree": 0, "too_close_to_tell": 1}, "mean_difference": -0.957, "mean_absolute_difference_as_percent_of_the_mean_size": 35.7, "mean_absolute_difference_in_changes_between_members_as_percent_of_their_mean_size": 20.8}}}]}